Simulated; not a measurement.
{"formula": "La2Rh4GaGe3", "space_group": "P-4m2", "property": "optical response and colour of a metal", "method": {"name": "r²SCAN", "program": "dft", "known_error": "In our tests on 21 metals, its reflectance near 633 nm missed the measured one by 4 percentage points in the median, but by 19 to 28 in copper, TiN and AuAl₂, and in an earlier test by 38 in VN."}, "notes": ["The spectrum is that of independent particles, without local fields or spin–orbit coupling. The free electrons' damping isn't calculated, but taken as 0.1 eV. The transitions between bands are smeared by 0.1 eV, and their lifetimes, which would smooth peaks and dips, are left out.", "A reflectance is a flat surface's at normal incidence, and the colour is that of its mirror reflection in daylight. They and ε are means over polarisations. The film is free-standing and has that mean ε, and the sunlight is AM1.5G. The sphere is far smaller than the wavelength, and a value for a range is a mean over photon energy.", "r²SCAN misplaces the f levels of La, so the transitions from or to them are unreliable.", "The lowest plasmon is taken as the first energy at which ε₁ rises through zero with an ε₂ under 2, or under 5 if that zero is sharp. The strongest peak of energy loss can lie far higher. Over 8 eV ε₁ often grazes zero, so the plasmon can be many eV wide, and another zero could have counted. Its energy hasn't been tested against measurement."], "values": {"unscreened_plasma_energy_of_free_electrons_eV": 3.76, "least_unscreened_plasma_energy_over_polarisations_eV": 2.17, "polarisation_of_plasmon_and_onset": "across c", "lowest_plasmon_eV": 14.58, "interband_onset_eV": null, "reflectance_percent": {"450 nm": 47, "550 nm": 47, "633 nm": 50, "650 nm": 50}, "permittivity_at_633_nm": {"ε1": -0.36, "ε2": 14}, "interband_ε2": {"0.5 eV": 63, "0.75 eV": 56, "1 eV": 41, "1.25 eV": 24, "1.5 eV": 18, "2 eV": 14, "3 eV": 12, "5 eV": 7.9}, "plasmonic_quality_−ε1/ε2_at_633_nm": 0.03, "colour_CIELAB": {"L*": 74, "a*": 1, "b*": 1, "C*": 2}, "sunlight_absorbed_by_an_opaque_piece_percent": 42, "daylight_through_a_10_nm_film_percent": 31, "width_of_hyperbolic_range_eV": 0.0, "absorption_of_a_small_sphere_in_water_um2_per_um3": {"400 to 700 nm": 19, "700 to 1350 nm": 6.3}, "mean_interband_ε2_from_800_to_2500_nm": 40}, "structure": {"cell": {"a": 4.276, "c": 10.172}, "sites": [["La", "2g", 0, 0.5, 0.2537], ["Rh", "1a", 0, 0, 0], ["Rh", "1b", 0.5, 0.5, 0], ["Rh", "2g", 0, 0.5, 0.6299], ["Ga", "1c", 0.5, 0.5, 0.5], ["Ge", "1d", 0, 0, 0.5], ["Ge", "2g", 0, 0.5, 0.8731]], "relaxed_in": "r²SCAN", "starting_structure": "a calculated one from the Alexandria database"}, "ground_state": {"method": "r²SCAN", "program": "dft", "energy_above_hull_meV_per_atom": 16, "magnetic_order": "none"}, "notes_on_the_results": {"notes": ["The free electrons' plasma energy is 3.76 eV (4.3 across c and 2.2 along c). The plasmon is given for light polarised across c, where the crystal conducts best. That polarisation's ε₁ first rises through zero at 1.82 eV, but with an ε₂ of 15 that is too damped to count as a plasmon. The lowest zero that is sharp, or has little loss, is the plasmon at 14.58 eV.", "For light polarised across c, the ε₂ of the transitions between bands is already over 1 at 0.3 eV, the lowest energy that is looked at, so no onset is given. A clear window, in which it stays under 1 just above the plasmon, is looked for only where the plasmon lies under 5 eV.", "At 633 nm, by axis, ε is 0.75 + 17i across c and −2.6 + 9.6i along c. Depending on the polarisation, it reflects 50% across c and 48% along c, a contrast of 2 points.", "The absorption of a small sphere of it in water has no strong, clear peak between 0.5 and 5 eV, but rises to 54 μm² per μm³ by 5 eV. The sphere's plasmon needs ε₁ near −3.5 and a small ε₂.", "From 4.79 eV to 6.41 eV, ε₁ is negative for one polarisation and positive for another, and that is the widest of several such stretches. But to count as hyperbolic it has to be larger in size than ε₂ in both, and no such range is 0.05 eV wide. Within that stretch it comes nearest at 5.20 eV, where ε is 1.2 + 6.7i across c and −1.4 + 8.2i along c."]}, "run_times": {"this_property": ["r²SCAN single point with independent-particle optics (10 atoms, 294 k-points, 147-point k-mesh for the optics, 175 bands, k·p interpolation between the k-points): 76 s on 4 vCPUs (AMD EPYC)."]}}